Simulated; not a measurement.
{"formula": "Tl5Nb2Cl12", "space_group": "C2/m", "property": "relaxed structure and formation energy", "method": {"name": "r²SCAN+rVV10", "program": "our DFT code", "known_error": "On compounds with a large volume per atom in our tests, it missed measured formation enthalpies by 0.06 eV per atom and volumes by 1.7% on average. Its competing phases and elements may have used any of our builds. Put on one zero, their energies agreed within 0.13 meV per atom in nine of ten, but about one magnetic run in fifty ended in another state."}, "notes": ["The values with spin–orbit coupling rest on a further run, with no atom moved and the spins started along c. All the others leave it out. In our tests on six compounds, our DFT code and VASP differed by 0.01 eV per atom on average in the coupling's effect on the formation energy.", "The hull is built from a list of measured and predicted phases of these elements, in the same method. Most of those were relaxed by a learned potential and then loosely by DFT, which in a few left the potential's cell as it was.", "In our tests the cohesive energies of 22 transition metals missed by 0.4 eV per atom on average, and a compound carries its elements' errors in proportion.", "Without spin–orbit coupling, which lowers free atoms of Tl, Pb, Bi and Po, the cohesive energy is too high.", "A label such as Tl1 counts that element's sites, in the structure's order.", "The formation energy is relative to hcp Tl, bcc Nb and Cl₂ molecules.", "Our list of phases has no other structure of this formula, so none was compared.", "Its gap is called direct or indirect in the zone of the magnetic cell, which is twice as large as the crystal's primitive cell and folds its bands.", "r²SCAN+rVV10 can choose the wrong magnetic order, or give one to a crystal that really has none."], "caution": "Some of these results are doubtful; see the notes after them.", "values": {"formation_energy_eV_per_atom": -1.346, "energy_above_hull_meV_per_atom": 94, "cohesive_energy_eV_per_atom": 3.51, "band_gap_eV": 0.66, "gap_is_direct": false, "least_direct_gap_eV": 0.68, "density_g_per_cm3": 5.02, "volume_Å3_per_atom": 28.45, "magnetic_order": "antiferromagnetic", "kind_of_order_is_decided_in_this_method": false, "net_moment_μB_per_formula_unit": 0.0, "formation_energy_with_spin_orbit_eV_per_atom": -1.302, "band_gap_with_spin_orbit_eV": 0.66, "dimensions_of_bonding": 3, "is_polar": false, "nearest_neighbours_Å": {"Nb–Cl": 2.37, "Tl–Cl": 2.92}, "neighbours": {"Tl1": "6 Cl (4 at 3.04 and 2 at 3.06 Å)", "Tl2": "5 Cl (2 at 3.00, 2 at 3.15 and 1 at 3.33 Å) and 2 Tl at 3.50 Å [2 more Cl at 3.76 Å]", "Tl3": "7 Cl (2 at 2.92 and 5 at 3.34 to 3.53 Å, the nearest two 73° apart) and 2 Tl at 3.50 Å [2 more Cl at 4.08 Å]", "Nb": "6 Cl (2 at 2.37, 2 at 2.42 and 2 at 2.59 Å) and 1 Nb at 2.94 Å [NbCl₆ octahedron, angles 79 to 105°]", "Cl1": "2 Nb at 2.42 Å (75° apart) and 1 Tl at 3.06 Å", "Cl2": "2 Nb at 2.59 Å (101° apart) and 1 Tl at 3.33 Å", "Cl3": "1 Nb at 2.37 Å and 1 Tl at 3.48 Å (Nb–Cl–Tl 141°)", "Cl4": "5 Tl at 2.92 to 3.34 Å"}, "lowest_mixture_of_other_formulas": [{"formula": "Tl2NbCl6", "space_group": "I4/mmm", "share_of_atoms": 0.663, "formation_energy_eV_per_atom": -1.486, "structure_is_from": "Alexandria"}, {"formula": "TlCl", "space_group": "Pm-3m", "share_of_atoms": 0.19, "formation_energy_eV_per_atom": -1.214, "structure_is_from": "the Materials Project"}, {"formula": "Tl2Nb3Cl9", "space_group": "C2/m", "share_of_atoms": 0.147, "formation_energy_eV_per_atom": -1.522, "structure_is_from": "the Materials Project"}], "energy_above_that_mixture_meV_per_atom": 94}, "structure": {"cell": {"a": 16.752, "b": 6.935, "c": 9.386, "beta": 97.42}, "sites": [["Tl", "2a", 0, 0, 0], ["Tl", "4i", 0.2698, 0, 0.2035], ["Tl", "4i", 0.2602, 0, 0.7913], ["Nb", "4h", 0, 0.2117, 0.5], ["Cl", "4i", -0.0495, 0, 0.3027], ["Cl", "4i", 0.5351, 0, 0.6717], ["Cl", "8j", 0.1316, 0.2391, 0.4359], ["Cl", "8j", 0.1488, 0.2508, -0.004]], "relaxed_in": "r²SCAN+rVV10", "before_relaxation": {"source": "a calculated one from the Alexandria database", "space_group": "C2/m", "cell": {"a": 17.477, "b": 7.071, "c": 11.035, "beta": 105.04}, "sites": [["Tl", "2a", 0, 0, 0], ["Tl", "4i", 0.3044, 0, 0.1272], ["Tl", "4i", 0.3177, 0, 0.7103], ["Nb", "4h", 0, 0.2091, 0.5], ["Cl", "4i", 0.0019, 0, 0.3234], ["Cl", "4i", 0.4988, 0, 0.6488], ["Cl", "8j", 0.1399, 0.2393, 0.5605], ["Cl", "8j", 0.1541, 0.2487, 0.0749]]}}, "notes_on_the_results": {"notes": ["DFT reaches this structure both by itself and after a learned potential has taken the relaxation's first steps. No distortion of lower symmetry was looked for, except any that an order of spins or orbitals brings, so the crystal may be unstable against one.", "The crystal's relaxation moved far from the starting structure.", "Through its 6 Cl, Tl1 shares faces with 2 Tl, edges with 2 Tl, and corners with 8 Tl (Tl–Cl–Tl 133 to 141°) and 4 Nb. Through its 5 Cl, Tl2 shares a face with 1 Tl, edges with 5 Tl, and corners with 2 Tl (Tl–Cl–Tl 141°) and 2 Nb. Through its 7 Cl, Tl3 shares faces with 2 Tl, edges with 4 Tl, and corners with 2 Tl and 4 Nb. Through its 6 Cl, Nb shares edges with 2 Nb, and corners with 8 Tl.", "The magnetic order is undecided, since the lowest states are too close to rank with confidence.", "The gap depends on the order: in r²SCAN+rVV10 and on the same k-points, another state, with a net moment of 1.0 μB per formula unit, has a gap that is 0.06 eV narrower.", "Where a spin is spread over several atoms, as here, the gap in r²SCAN+rVV10 was typically about half of HSE06's in our tests."]}, "run_times": {"relaxation_and_ground_state": ["The learned potential PET-MAD, first guess at the structure, which DFT may not use (19 atoms): 13 s on 4 vCPUs (AMD EPYC).", "Our DFT code, r²SCAN+rVV10 single point, 24 runs (spin-polarised): from 8 s (19 atoms, 36 k-points, light settings) to 84 s (38 atoms, 16 k-points, light settings) on 16 vCPUs (Intel Xeon), summing to 9.8 min.", "Our DFT code, r²SCAN+rVV10 single point (19 atoms, 30 k-points, light settings): 14 s on 4 vCPUs (Intel Xeon).", "Our DFT code, r²SCAN+rVV10 relaxation, 8 runs (spin-polarised): from 14 s (19 atoms, 24 k-points, 2 steps) to 59 s (19 atoms, 36 k-points, 14 steps) on 16 vCPUs (Intel Xeon), summing to 5.1 min.", "Our DFT code, r²SCAN+rVV10 single point with band energies, 3 runs (38 atoms, spin-polarised): from 39 s (24 k-points, bands at 12 k-points) to 2.7 min (48 k-points, bands at 65 k-points) on 16 vCPUs (Intel Xeon), summing to 5.1 min.", "Our DFT code, r²SCAN+rVV10+SOC single point with band energies (38 atoms, 24 k-points, bands at 12 k-points): 2.7 min on 16 vCPUs (Intel Xeon).", "Together these used 6.1 vCPU-hours."]}}